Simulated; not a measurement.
{"formula": "AgSbTe", "space_group": "C2/m", "property": "optical response and colour of a metal", "method": {"name": "r²SCAN+rVV10", "program": "dft", "known_error": "In our tests on 21 metals, its reflectance near 633 nm missed the measured one by 4 percentage points in the median, but by 19 to 28 in copper, TiN and AuAl₂, and in an earlier test by 38 in VN."}, "notes": ["The spectrum is that of independent particles, without local fields or spin–orbit coupling. The free electrons' damping isn't calculated, but taken as 0.1 eV. The transitions between bands are smeared by 0.1 eV, and their lifetimes, which would smooth peaks and dips, are left out.", "A reflectance is a flat surface's at normal incidence, and the colour is that of its mirror reflection in daylight. They and ε are means over polarisations. The film is free-standing and has that mean ε, and the sunlight is AM1.5G. The sphere is far smaller than the wavelength, and a value for a range is a mean over photon energy.", "r²SCAN+rVV10 puts the filled d bands of Ag too high, so any transitions from them begin too low, in a true metal by some tenths of an eV.", "The lowest plasmon is taken as the first energy at which ε₁ rises through zero with an ε₂ under 2, or under 5 if that zero is sharp. The strongest peak of energy loss can lie far higher. Over 8 eV ε₁ often grazes zero, so the plasmon can be many eV wide, and another zero could have counted. Its energy hasn't been tested against measurement."], "values": {"unscreened_plasma_energy_of_free_electrons_eV": 4.41, "least_unscreened_plasma_energy_over_polarisations_eV": 2.81, "polarisation_of_plasmon_and_onset": "in the direction in which the crystal conducts best", "lowest_plasmon_eV": 15.43, "interband_onset_eV": null, "reflectance_percent": {"450 nm": 61, "550 nm": 60, "633 nm": 60, "650 nm": 60}, "permittivity_at_633_nm": {"ε1": -2.1, "ε2": 29}, "interband_ε2": {"0.5 eV": 62, "0.75 eV": 39, "1 eV": 37, "1.25 eV": 29, "1.5 eV": 26, "2 eV": 28, "3 eV": 14, "5 eV": 5.2}, "plasmonic_quality_−ε1/ε2_at_633_nm": 0.07, "colour_CIELAB": {"L*": 82, "a*": 0, "b*": -1, "C*": 1}, "sunlight_absorbed_by_an_opaque_piece_percent": 39, "daylight_through_a_10_nm_film_percent": 17, "width_of_hyperbolic_range_eV": 0.0, "absorption_of_a_small_sphere_in_water_um2_per_um3": {"400 to 700 nm": 12, "700 to 1350 nm": 4.1}, "mean_interband_ε2_from_800_to_2500_nm": 37}, "structure": {"cell": {"a": 12.589, "b": 4.11, "c": 7.917, "beta": 128.73}, "sites": [["Ag", "4i", 0.2423, 0, 0.235], ["Sb", "4i", 0.1184, 0, 0.4236], ["Te", "4i", 0.4113, 0, 0.1244]], "relaxed_in": "r²SCAN+rVV10", "starting_structure": "a calculated one from the Alexandria database"}, "ground_state": {"method": "r²SCAN+rVV10", "program": "dft", "energy_above_hull_meV_per_atom": 82, "magnetic_order": "none"}, "notes_on_the_results": {"notes": ["The free electrons' plasma energy is 4.41 eV (5.1 at 56° from a, 5.0 along b and 2.8 at 17° from c). The plasmon is given for light polarised in the direction in which the crystal conducts best. That polarisation's ε₁ first rises through zero at 1.49 eV, but with an ε₂ of 32 that is too damped to count as a plasmon. The lowest zero that is sharp, or has little loss, is the plasmon at 15.43 eV.", "Up to 8 eV, the mean ε₂ of the transitions between bands has a local peak of 63 at 0.5 eV. For light polarised in the direction in which the crystal conducts best, the ε₂ of the transitions between bands is already over 1 at 0.3 eV, the lowest energy that is looked at, so no onset is given. A clear window, in which it stays under 1 just above the plasmon, is looked for only where the plasmon lies under 5 eV.", "At 633 nm, by axis, ε is −8.6 + 28i along b, −7.5 + 38i at 54° from a and 9.8 + 20i at 16° from c. Depending on the polarisation, the reflectance runs from 49 to 67%, a contrast of 18 points.", "The absorption of a small sphere of it in water has no strong, clear peak between 0.5 and 5 eV, but rises to 131 μm² per μm³ by 5 eV. The sphere's plasmon needs ε₁ near −3.5 and a small ε₂.", "From 0.65 eV to 2.96 eV, ε₁ is negative for one polarisation and positive for another, and that is the widest of several such stretches. But to count as hyperbolic it has to be larger in size than ε₂ in both, and no such range is 0.05 eV wide. Within that stretch it comes nearest at 0.72 eV, where ε is −26 + 56i at 62° from a and 5.5 + 11i at 23° from c."]}, "run_times": {"this_property": ["r²SCAN+rVV10 single point with independent-particle optics (6 atoms, 432 k-points, 216-point k-mesh for the optics, 96 bands, k·p interpolation between the k-points): 24 s on 16 vCPUs (AMD EPYC)."]}}